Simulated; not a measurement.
{"formula": "Y8CTe3S3", "space_group": "R-3m", "property": "relaxed structure and formation energy", "method": {"name": "r²SCAN+rVV10", "program": "dft"}, "notes": ["A learned potential took the relaxation's first steps, and DFT finished it. No distortion of lower symmetry was looked for, except any that an order of spins or orbitals brings, so the crystal may be unstable against one.", "The values with spin–orbit coupling rest on a further run, with no atom moved. All the others leave it out.", "The hull is built from a list of measured and predicted phases of these elements, in the same method. Most of those were relaxed by a learned potential and then loosely by DFT, which in a few left the potential's cell as it was.", "In our tests the cohesive energies of 22 transition metals missed by 0.4 eV per atom on average, and a compound carries its elements' errors in proportion.", "The states at the Fermi level are averaged over about 0.1 eV.", "A label such as Y1 counts that element's sites, in the structure's order.", "Our list of phases has no other structure of this formula, so none was compared."], "values": {"formation_energy_eV_per_atom": -1.625, "energy_above_hull_meV_per_atom": 77, "cohesive_energy_eV_per_atom": 5.57, "band_gap_eV": 0.0, "states_at_fermi_level_per_eV_per_atom": 0.48, "unenhanced_sommerfeld_coefficient_mJ_per_K2_per_mol_of_atoms": 1.13, "density_g_per_cm3": 5.24, "volume_Å3_per_atom": 25.42, "magnetic_order": "none", "formation_energy_with_spin_orbit_eV_per_atom": -1.621, "band_gap_with_spin_orbit_eV": 0.0, "states_at_fermi_level_with_spin_orbit_per_eV_per_atom": 0.48, "dimensions_of_bonding": 3, "is_polar": false, "nearest_neighbours_Å": {"Y–C": 2.51, "Y–S": 2.69, "Y–Te": 3.06}, "neighbours": {"Y1": "3 S at 2.69 Å and 3 Te at 3.10 Å [YS₃Te₃ octahedron, angles 80 to 95°]", "Y2": "1 C at 2.51 Å, 2 S at 2.76 Å, 2 Te at 3.06 Å and 5 Y (2 at 3.45, 2 at 3.66 and 1 at 3.72 Å)", "C": "6 Y at 2.51 Å", "Te": "6 Y (4 at 3.06 and 2 at 3.10 Å)", "S": "6 Y (2 at 2.69 and 4 at 2.76 Å)"}, "lowest_mixture_of_other_formulas": [{"formula": "Y3CS2", "space_group": "C2/m", "share_of_atoms": 0.4, "formation_energy_eV_per_atom": -1.865, "structure_is_by_analogy": true}, {"formula": "Y3Te2", "space_group": "Pnma", "share_of_atoms": 0.333, "formation_energy_eV_per_atom": -1.281, "structure_is_from": "Alexandria"}, {"formula": "Y2TeS", "space_group": "P6_3/mmc", "share_of_atoms": 0.267, "formation_energy_eV_per_atom": -1.982, "structure_is_by_analogy": true}], "energy_above_that_mixture_meV_per_atom": 77}, "structure": {"cell": {"a": 7.952, "c": 20.891}, "sites": [["Y", "6c", 0, 0, 0.2662], ["Y", "18h", 0.1533, 0.8467, 0.0654], ["C", "3a", 0, 0, 0], ["Te", "9d", 0.5, 0, 0.5], ["S", "9e", 0.5, 0, 0]], "relaxed_in": "r²SCAN+rVV10", "before_relaxation": {"source": "a calculated one from the Alexandria database", "space_group": "R-3m", "cell": {"a": 7.995, "c": 21.076}, "sites": [["Y", "6c", 0, 0, 0.2665], ["Y", "18h", 0.1519, 0.8481, 0.0648], ["C", "3a", 0, 0, 0], ["Te", "9d", 0.5, 0, 0.5], ["S", "9e", 0.5, 0, 0]]}}, "notes_on_the_results": {"notes": ["Through its 3 Te and 3 S, Y1 shares edges with 12 Y, and corners with 6 Y (Y–S/Te–Y 180°). Through its 1 C, 2 Te and 2 S, Y2 shares edges with 8 Y, and corners with 9 Y (Y–S/Te/C–Y 102 to 180°).", "The formation energy is relative to hcp Y (ferromagnetic in r²SCAN+rVV10, unlike the real metal; the moments lower that metal by about 40 meV per Y atom), graphite, trigonal Te and orthorhombic S₈.", "No lower state came from starting with parallel or opposed spins."], "on_the_method": {"known_error": "On compounds with a large volume per atom in our tests, it missed measured formation enthalpies by 0.06 eV per atom and volumes by 1.7% on average. Its competing phases and elements may have used any of our builds. Put on one zero, their energies agreed within 0.13 meV per atom in nine of ten, but about one magnetic run in fifty ended in another state."}}, "run_times": {"relaxation_and_ground_state": ["The learned potential PET-MAD, first guess at the structure, which DFT may not use (15 atoms): 13 s on 4 vCPUs (AMD EPYC).", "r²SCAN+rVV10 single point, 3 runs (15 atoms): from 16 s (3×3×3 k-mesh, spin-polarised) to 25 s (98 k-points, light settings) on 4 vCPUs (Intel Xeon), summing to 63 s.", "r²SCAN+rVV10 single point, 9 runs: from 6 s (15 atoms, 320 k-points) to 43 s (30 atoms, 54 k-points, spin-polarised, light settings) on 16 vCPUs, summing to 2.8 min.", "r²SCAN+rVV10 relaxation (15 atoms, 100 k-points, 5 steps): 10 s on 16 vCPUs (AMD EPYC).", "r²SCAN+rVV10 single point with band energies (15 atoms, 5×5×5 k-mesh, bands at 90 k-points): 24 s on 16 vCPUs (Intel Xeon).", "r²SCAN+rVV10 single point with density of states (15 atoms, 4×4×4 k-mesh, 8×8×8 k-mesh for the density of states): 10 s on 16 vCPUs (Intel Xeon).", "r²SCAN+rVV10+SOC single point with density of states (15 atoms, 4×4×4 k-mesh, 8×8×8 k-mesh for the density of states): 23 s on 16 vCPUs (AMD EPYC).", "Together these used 68 vCPU-minutes."]}}